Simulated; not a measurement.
{"formula": "Mg4Te3Se", "space_group": "P-4m2", "property": "refractive index and optical absorption", "method": {"name": "r²SCAN+rVV10 by independent particles, moved to HSE06's gap, without excitons, local fields, phonons or spin–orbit coupling", "program": "dft", "known_error": "In our tests on 54 crystals with direct gaps over 1.2 eV, it missed the refractive index measured below the gap by 3% on average, while Abbe numbers were about a quarter too high, and absorption near the edge was often only half the measured."}, "notes": ["If p, d or f levels of Te form a band edge, spin–orbit coupling mixes them, which can shrink the spread between polarisations.", "The onsets share the error of HSE06's gap. In our tests on 150 semiconductors to which it gave 1 to 4 eV, HSE06 missed the measured gap by 0.3 eV on average, and was up to about 1 eV too narrow in ionic ones.", "The remaining notes are on the crystal's structure and ground state.", "The gap in r²SCAN+rVV10 is typically 20 to 30% too narrow, by our tests.", "With spin–orbit coupling a gap in r²SCAN+rVV10 is usually too narrow, so it needn't be nearer the real one than the gap without."], "caution": "Some of these results are doubtful; see the notes after them.", "values": {"refractive_index_at_long_wavelengths": 2.23, "electronic_permittivity": 4.99, "refractive_index_at_589_nm": 2.36, "refractive_index_at_589_nm_by_polarisation": {"across c": 2.35, "along c": 2.37}, "birefringence_at_long_wavelengths": 0.01, "birefringence_at_589_nm": 0.016, "abbe_number": 13, "onset_of_direct_absorption_at_1_per_μm_eV": 3.15, "onset_above_band_gap_eV": 0.09, "onset_of_direct_absorption_at_10_per_μm_eV": 4.33, "direct_absorption_at_589_nm_per_μm": 0, "efficiency_of_an_ideal_solar_cell_0.5_μm_thick_by_direct_absorption_percent": 3.1}, "structure": {"cell": {"a": 4.474, "c": 12.545}, "sites": [["Mg", "2g", 0, 0.5, 0.1313], ["Mg", "2g", 0, 0.5, 0.6075], ["Te", "1a", 0, 0, 0], ["Te", "2f", 0.5, 0.5, 0.2622], ["Se", "1d", 0, 0, 0.5]], "relaxed_in": "r²SCAN+rVV10", "starting_structure": "a calculated one from the Materials Project"}, "ground_state": {"method": "r²SCAN+rVV10", "program": "dft", "energy_above_hull_meV_per_atom": 19, "magnetic_order": "none"}, "notes_on_the_results": {"notes": ["Every transition is moved up by 0.30 eV, which makes the least direct gap 3.06 eV, as in HSE06. That is also its band gap.", "The transition across r²SCAN+rVV10's least direct gap, at Γ, is allowed: its Kane energy 2|p|²/m is 3.9 eV, as a mean over polarisations (5.8 across c and 0.00 along c). That is summed over the 2 transitions within about 0.03 eV of the lowest. Another strong transition lies only 0.11 eV higher, and isn't counted.", "Some polarisation reaches 1 per μm at 3.11 eV, and at 3.19 eV all of them do, a spread of 0.08 eV. By axis, it is first reached at 3.11 eV across c and 3.19 eV along c.", "Up to 10 eV, the mean ε₂, smoothed, has a peak of 14 at 5.5 eV.", "Sunlight (AM1.5G) offers 1.6 mA/cm² above the band gap of 3.06 eV, of which a film 500 nm thick on a mirror, with no reflection at its front, absorbs 1.2. With only the radiative loss of a perfect absorber with that gap, a film's efficiency would be 3.1%.", "Spin–orbit coupling, which is left out, narrows the least direct gap by 0.28 eV, and may move the onsets by as much."]}, "run_times": {"this_property": ["HSE06 single point (8 atoms, 36 k-points): 32 s on 16 vCPUs (Intel Xeon).", "r²SCAN+rVV10 single point with independent-particle optics, 2 runs (8 atoms, 100 k-points): 25 s (1 k-point for the optics, 19 empty bands) and 3.6 min (45 empty bands) on 4 vCPUs (Intel Xeon).", "Together these used 25 vCPU-minutes."]}}